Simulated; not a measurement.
{"subject": "BAs with Cd on 1.56% of the B sites (5.7×10²⁰ cm⁻³)", "series": ["Dopants on 1.56% of the B sites of BAs (5.7×10²⁰ cm⁻³)", "Cd on B in BAs"], "host": {"name": "BAs", "space_group": "F-43m", "conventional_vectors_ang": {"a": [4.784, 0.0, 0.0], "b": [0.0, 4.784, 0.0], "c": [0.0, 0.0, 4.784]}, "about": "Its lattice was relaxed beforehand in our DFT code, with r²SCAN.", "conduction_edge_at": "0.80 of the way from Γ to X", "valence_edge_at": "Γ"}, "cell": {"about": "One neutral dopant in a periodic cell with the undoped lattice, so the dopants form an ordered array, all of them substitutional, with no pairs, clusters or compensating defects. It doesn't show whether so much can be dissolved, or how much of it would be active in a real sample. In particular, one neutral dopant can't form a negative DX centre by taking another's electron.", "formula": "B63As64Cd", "nearest_dopants_apart_ang": 13.5, "vectors_ang": [[0.0, 9.569, 9.569], [9.569, 0.0, 9.569], [9.569, 9.569, 0.0]]}, "structure": {"method": "r²SCAN in VASP 6.6.1 (our patched build), on a k-mesh of 3×3×3, through Γ, with our own optimiser. PBEsol first relaxed 6 starts with no symmetry in a cell of 64 atoms: the dopant on its site, with its neighbours moved out or in, with a bond broken in either of two ways, and shaken. r²SCAN then relaxed the lowest few there, each with the symmetry that it nearly had, and the best once more with no symmetry and a bond stretched. The lowest, and up to three others that might be lower at this concentration, were then relaxed in this cell. A form with less symmetry is taken only if it's lower by about 0.03 eV. In r²SCAN, a dopant whose valence differs from the replaced atom's began with a moment, and unless one is given lost it, or was lower without it. A hybrid's own relaxation, which wasn't run, might trap a carrier that this leaves free.", "site": "B site, beside 4 As", "point_group": "-43m", "keeps_the_site's_symmetry": true, "dopant's_move_ang": 0.0, "bonds_ang": ["As 2.387", "As 2.387", "As 2.387", "As 2.387"], "the_replaced_atom's_bonds_ang": ["As 2.072", "As 2.072", "As 2.072", "As 2.072"], "atoms_near_the_dopant_ang": ["Cd 0.000 0.000 0.000", "As 1.378 -1.378 -1.378", "As -1.378 -1.378 1.378", "As 1.378 1.378 1.378", "As -1.378 1.378 -1.378", "B 2.440 2.440 0.011", "B -2.439 -2.439 0.011", "B 2.440 0.011 2.440", "B -0.011 -2.439 2.439", "B -2.439 0.011 -2.439", "B -0.011 2.440 -2.439", "B 0.011 2.440 2.440", "B -2.439 -0.011 2.439", "B -2.439 2.440 -0.011", "B 0.011 -2.439 -2.439", "B 2.440 -0.011 -2.439", "B 2.440 -2.439 -0.011", "As -1.193 1.193 3.589", "As -3.589 1.193 1.193", "As -1.193 3.589 1.193", "As -1.193 -3.589 -1.193", "As 3.589 1.193 -1.193", "As 1.193 -3.589 1.193", "As 3.589 -1.193 1.193", "As -1.193 -1.193 -3.589", "As 1.193 1.193 -3.589", "As 1.193 -1.193 3.589", "As -3.589 -1.193 -1.193", "As 1.193 3.589 -1.193"]}, "lattice_strain": {"method": "r²SCAN in VASP 6.6.1 (our patched build): the doped cell's stress, less the undoped cell's and corrected for the plane waves' cutoff and the forces left on its atoms, over the host's stiffness. This is the strain that would free the cell, to first order, averaged over the dopant's orientations. It includes the free carriers' own effect. The bands below are at the undoped lattice, and the gap's further change is the undoped host's under this strain, in r²SCAN.", "known_error": "Against measured lattices, for 17 dopants in Si, Ge, diamond, GaAs, GaSb and two oxides, the median error in the strain over the dopants' density was 0.25 Å³, or 9%, with every sign right, which passed our check. In those oxides, Nb's in SrTiO₃ was 1% too large, and Sn's in In₂O₃ 37% too small. It has no layered host.", "mean_linear_strain_percent": 0.427, "linear_strain_over_the_dopants'_density_ang3": 7.48, "gap's_further_change_eV": 0.013}, "bands": {"method": "Each method is a self-consistent run in VASP 6.6.1 (our patched build) on the structure above, with a Gaussian smearing of 0.08 eV and no spin–orbit coupling. Our own script unfolds its orbitals by projecting them on the host's Bloch states. A doped cell's band edge is where most of the weight of the host's edge state has gone, so the dopant's own states may lie in the gap beyond it. Where the dopant splits degenerate states, an edge or valley is the mean of those that fold onto one k-point of the cell. Changes are from the same cell with no dopant, and an edge's own shift is against the mean potential at the cores of the host's atoms beyond the dopant's neighbours. A share on an atom is that of the weight within all the atoms' spheres. Carriers count as free where over half of their orbital (or 35%, if that gives a whole number of them) lies on the host's few states nearest the edge, or nearly all on its nearest dozen, and the edge itself holds some. Two filled orbitals that share one such state evenly count as one. The plane waves reach 330 eV, with the PAW files As_GW, B_GW and Cd_GW. Levels are from the doped cell's valence edge, and their ranges are over the k-points that were run. The dopant's own are the states with over a quarter of their weight on it, within the energies that were looked at. For these levels, an edge that isn't well defined is taken as the undoped cell's, aligned by the potential at the cores, or, in a cell with no free carriers or partly filled band, as its lowest empty level, if that is higher.", "known_error": "Which of a dopant's carriers are bound, and its own levels, weren't checked against measurements, and one dopant in a cell can't be a mixture of charge states. Mo on 6.25% of In₂O₃'s In sites has no free electrons here in HSE06, though measured Mo-doped films have 2 to 5×10²⁰ cm⁻³. In our tests on F in ZnO and Al in Si, a cutoff of 620 eV with finer grids moved the meta-GGAs' change of gap, Fermi level and mass by at most 1%. For Al in 54 atoms of Si, a finer k-mesh moved HSE06's by 3%, 1% and under 1%. The array's shape matters. For 147 dopants in two shapes of cell, scaled to one concentration, r²SCAN's change of gap differed by a median of 0.012 eV (28% of it), and for one in ten by over 0.04 eV, or more than its own size.", "HSE06, a screened hybrid": {"k_mesh": "2×2×2, through Γ", "spin": "It was run without spin.", "outcome": "The dopant mixes so strongly with the host's valence band that its holes are neither clearly free nor clearly bound, so they are given no number, Fermi level or mass.", "undoped_gap_eV": 1.821, "conduction_edge": {"shift_eV": 0.031, "weight_kept_percent": 97, "on_the_dopant_percent": 0.9}, "valence_edge": {"note": "It isn't well defined, since the dopant spreads its weight over levels that lie well apart.", "split_between": [{"shift_eV": -0.427, "weight_percent": 36}, {"shift_eV": 0.325, "weight_percent": 62}]}, "impurity_bands_in_the_gap": [{"range_at_its_few_k_points_eV": [-0.14, 0.32], "on_the_dopant_percent": 11, "on_its_neighbours_percent": 25, "can_hold_electrons": 4}], "energies_looked_at_eV": [-1.3, 4.3], "notes": ["Its k-mesh is too coarse to give a wide band's mean level or filling, and may part one such band into several entries."]}, "r²SCAN, a meta-GGA": {"k_mesh": "6×6×6, through Γ", "spin": "It was started with a moment, and lost it.", "outcome": "The dopant mixes so strongly with the host's valence band that its holes are neither clearly free nor clearly bound, so they are given no number, Fermi level or mass.", "undoped_gap_eV": 1.364, "conduction_edge": {"shift_eV": 0.032, "weight_kept_percent": 97, "on_the_dopant_percent": 0.9}, "valence_edge": {"note": "It isn't well defined, since the dopant spreads its weight over levels that lie well apart.", "split_between": [{"shift_eV": -0.44, "weight_percent": 33}, {"shift_eV": 0.276, "weight_percent": 64}]}, "impurity_bands_in_the_gap": [{"mean_eV": 0.07, "range_eV": [-0.08, 0.28], "filled_percent": 64, "on_the_dopant_percent": 11, "on_its_neighbours_percent": 23, "can_hold_electrons": 2}], "energies_looked_at_eV": [-1.6, 3.7]}, "TASK, a meta-GGA made for band gaps": {"k_mesh": "6×6×6, through Γ", "spin": "It was started with a moment, and lost it.", "outcome": "The dopant mixes so strongly with the host's valence band that its holes are neither clearly free nor clearly bound, so they are given no number, Fermi level or mass.", "undoped_gap_eV": 1.574, "conduction_edge": {"shift_eV": 0.035, "weight_kept_percent": 97, "on_the_dopant_percent": 0.8}, "valence_edge": {"note": "It isn't well defined, since the dopant spreads its weight over levels that lie well apart.", "split_between": [{"shift_eV": -0.525, "weight_percent": 28}, {"shift_eV": 0.271, "weight_percent": 69}]}, "valence_band_at_the_level_that_one_hole_for_each_dopant_would_reach": {"slope_over_the_undoped_band's": 0.8, "at_each_pair_of_k_points": [0.87, 0.79, 0.79, 0.79], "with_only_the_seven_nearest_put_down_to_the_array": 0.83, "with_the_array's_own_slowing": 0.67, "weight_kept_percent": 55, "on_the_dopant_percent": 9.3, "mostly_in_its_shell": "p", "on_the_replaced_atom_when_undoped_percent": 0.7}}, "LAK, a meta-GGA made for gaps and bonding": {"k_mesh": "6×6×6, through Γ", "spin": "It was started with a moment, and lost it.", "outcome": "The dopant mixes so strongly with the host's valence band that its holes are neither clearly free nor clearly bound, so they are given no number, Fermi level or mass.", "undoped_gap_eV": 1.714, "conduction_edge": {"shift_eV": 0.031, "weight_kept_percent": 97, "on_the_dopant_percent": 0.9}, "valence_edge": {"note": "It isn't well defined, since the dopant spreads its weight over levels that lie well apart.", "split_between": [{"shift_eV": -0.402, "weight_percent": 39}, {"shift_eV": 0.33, "weight_percent": 59}]}, "impurity_bands_in_the_gap": [{"mean_eV": 0.14, "range_eV": [0.0, 0.33], "filled_percent": 65, "on_the_dopant_percent": 12, "on_its_neighbours_percent": 26, "can_hold_electrons": 2}], "energies_looked_at_eV": [-1.6, 4.0]}}, "run_times": ["PBEsol relaxation of a doped cell in VASP, 6 runs (64 atoms): 128 to 333 s each on 8 vCPUs (AMD EPYC, Intel Xeon).", "r²SCAN relaxation of a doped cell in VASP, 2 runs (64 to 128 atoms): 402 to 664 s each on 16 vCPUs (AMD EPYC, Intel Xeon).", "r²SCAN relaxation of a doped cell in VASP, 2 runs (64 to 128 atoms): 377 to 885 s each on 32 vCPUs (AMD EPYC, Intel Xeon).", "r²SCAN bands of the doped cell in VASP, 2 runs (128 atoms): 1,243 to 2,251 s each on 32 vCPUs (Intel Xeon).", "r²SCAN stress of the doped cell in VASP (128 atoms): 2,893 s on 32 vCPUs (Intel Xeon).", "r²SCAN stress of the undoped cell in VASP (128 atoms): 1,725 s on 32 vCPUs (AMD EPYC).", "r²SCAN bands of the undoped cell in VASP (128 atoms): 1,465 s on 32 vCPUs (AMD EPYC).", "r²SCAN bands of the undoped cell with carriers in a uniform background in VASP (128 atoms): 1,785 s on 32 vCPUs (Intel Xeon).", "TASK bands of the doped cell in VASP (128 atoms): 3,431 s on 32 vCPUs (AMD EPYC).", "TASK bands of the undoped cell in VASP (128 atoms): 1,480 s on 32 vCPUs (Intel Xeon).", "TASK bands of the undoped cell with carriers in a uniform background in VASP (128 atoms): 1,208 s on 32 vCPUs (AMD EPYC).", "LAK bands of the doped cell in VASP (128 atoms): 2,860 s on 32 vCPUs (Intel Xeon).", "LAK bands of the undoped cell in VASP (128 atoms): 1,984 s on 32 vCPUs (AMD EPYC).", "LAK bands of the undoped cell with carriers in a uniform background in VASP (128 atoms): 1,472 s on 32 vCPUs (AMD EPYC).", "HSE06 bands of the doped cell in VASP (128 atoms): 11,392 s on 32 vCPUs (AMD EPYC).", "HSE06 bands of the undoped cell in VASP (128 atoms): 10,443 s on 32 vCPUs (Intel Xeon).", "HSE06 bands of the undoped cell with carriers in a uniform background in VASP (128 atoms): 9,303 s on 32 vCPUs (AMD EPYC)."]}